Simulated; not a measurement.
{"formula": "V2CrCoIr2Al2", "space_group": "P-4m2", "property": "plasma frequency and Fermi velocity", "method": {"name": "r²SCAN", "program": "The DFT code and BoltzTraP2 26.3.1", "known_error": "In our tests on 28 metals, its plasma frequencies missed the measured ones by 13% in the median and were mostly too high, most of all in the magnets Fe and FeSn, at 1.7 and 2.6 times the measured."}, "notes": ["BoltzTraP2 interpolated the bands from 468 irreducible k-points. The sums over the Fermi surface are at 300 K, without spin–orbit coupling. The plasma frequency is Drude's, unscreened. All electrons are taken to have one mean free path λ, which isn't calculated. Correlations that make electrons heavier are left out.", "These are the figures of the magnetic order that is given, and can change much with that order.", "The remaining notes are on the crystal's structure and ground state.", "r²SCAN puts the magnetic metals Cr, Fe and Co too low in energy beside many of their compounds, so one that has been made can seem unstable, most of all where that element is among its competing phases.", "r²SCAN can give a metal moments that are too large, or that the real one lacks, and can choose the wrong order."], "values": {"plasma_frequency_eV": 2.27, "rms_fermi_velocity_1e5_m_per_s": 2.58, "resistivity_times_mean_free_path_1e-16_ohm_m2": 26.3, "lowest_plasma_frequency_eV": 2.06, "highest_plasma_frequency_eV": 2.37, "resistivity_times_mean_free_path_along_best_axis_1e-16_ohm_m2": 23.7, "resistivity_times_mean_free_path_along_worst_axis_1e-16_ohm_m2": 33.7, "spin_polarisation_of_current_percent": 100}, "structure": {"cell": {"a": 4.191, "c": 5.963}, "sites": [["V", "2g", 0, 0.5, 0.2452], ["Cr", "1a", 0, 0, 0], ["Co", "1c", 0.5, 0.5, 0.5], ["Ir", "1b", 0.5, 0.5, 0], ["Ir", "1d", 0, 0, 0.5], ["Al", "2g", 0, 0.5, 0.7397]], "relaxed_in": "r²SCAN", "starting_structure": "a calculated one from the Open Quantum Materials Database"}, "ground_state": {"method": "r²SCAN", "program": "dft", "energy_above_hull_meV_per_atom": 13, "magnetic_order": "ferrimagnetic"}, "notes_on_the_results": {"notes": ["The plasma frequency is 2.37 eV in the ab plane and 2.06 along c, with a root mean square of 2.27.", "The resistivity times λ is 23.7 × 10⁻¹⁶ Ω m² in the ab plane and 33.7 along c, with a harmonic mean of 26.3.", "The mean plasma frequency is 2.27 eV for the majority spin and 0.00 eV for the minority spin, which add in squares. In these sums the two spins have 0.39 and 0.00 states per eV and atom. With one relaxation time, the current's spin polarisation is 100%, in favour of the majority spin."]}, "run_times": {"this_property": ["r²SCAN single point with band energies, 5 runs (8 atoms, 810 k-points, spin-polarised): from 13 s (bands at 84 k-points) to 32 s (bands at 320 k-points) on 16 vCPUs (AMD EPYC), summing to 1.9 min.", "BoltzTraP2, band interpolation and Boltzmann transport, 3 runs (8 atoms, 13 bands): from 4 s (84 irreducible k-points) to 5 s (468 irreducible k-points) on 4 vCPUs (AMD EPYC), summing to 14 s.", "Together these used 32 vCPU-minutes."]}}